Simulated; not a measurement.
{"formula": "Li2PoS3", "space_group": "P2_1/c", "property": "Bader charges", "method": {"name": "r²SCAN, with Bader's analysis of the density", "program": "our DFT code", "known_error": "In our tests on over 100 crystals, our DFT code's and VASP's mean charges of an element differed by 0.01 e in the median, and by about 0.3 e at most, in perchlorates, where our DFT code's match a calculation with all the electrons."}, "notes": ["Sites are numbered by element in the order of the structure's list, and are given only where an element's atoms differ by 0.05 e or more.", "A Bader charge is not an oxidation state: in a salt it's usually smaller, and in an alloy it also counts how the atoms share the space.", "Our own script averages the atoms' charges, and gives any maximum of the density on a bond between two like atoms of a non-metal or metalloid to those atoms.", "The values leave out spin–orbit coupling.", "The remaining notes are on the crystal's structure and ground state.", "Nearly all the compounds of Po from which the hull is built are copies of like elements' compounds, so a missing competing phase is likelier than usual.", "The ground state's two gaps alone don't show whether spin–orbit coupling has inverted the bands.", "Without spin–orbit coupling, the gap in r²SCAN of a compound of Pb, Bi or Po can be far wider than the real one, as it is in PbTe and Bi₂Te₃.", "With spin–orbit coupling a gap in r²SCAN is usually too narrow, unless the bands are inverted, so it needn't be nearer the real one than the gap without."], "structure": {"cell": {"a": 5.404, "b": 11.68, "c": 7.892, "beta": 91.13}, "sites": [["Li", "4e", 0.2416, 0.095, 0.3836], ["Li", "4e", 0.2538, 0.7288, 0.3453], ["Po", "4e", 0.2666, 0.0813, 0.8304], ["S", "4e", 0.2391, 0.2512, 0.1305], ["S", "4e", 0.2547, 0.575, 0.121], ["S", "4e", 0.2624, 0.5961, 0.6174]], "relaxed_in": "r²SCAN", "starting_structure": "a guess, made by putting other elements into another crystal's structure, with its cell estimated from like compounds, by learned potentials and a fit to DFT's volumes"}, "values": {"mean_charges_e": {"Li": 0.91, "Po": 1.43, "S": -1.08}, "charges_of_unlike_sites_e": {"S1": -1.13, "S2": -1.08, "S3": -1.04}, "mean_basin_volumes_Å3": {"Li": 4.0, "Po": 21.8, "S": 31.6}}, "ground_state": {"method": "r²SCAN", "program": "our DFT code", "energy_above_hull_meV_per_atom": 0, "magnetic_order": "none"}, "run_times": {"this_property": ["Our DFT code, r²SCAN single point with Bader charges (24 atoms, 80 k-points): 10 s on 16 vCPUs (AMD EPYC)."]}}